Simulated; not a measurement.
{"formula": "CsMgBr3", "space_group": "P6_3/mmc", "property": "band gap under pressure", "method": {"name": "r²SCAN+rVV10, from cells of slightly less and more volume with the shape and atoms relaxed, at 0 K", "program": "dft", "known_error": "In our tests of r²SCAN on nine mostly stiff crystals without moments, the gap's dE/d ln V was on average 1.0 eV from the measured one and its dE/dP 7 meV per GPa, though a soft crystal's error per GPa can be many times that."}, "notes": ["The remaining notes are on the crystal's structure and ground state.", "The gap of a halide in r²SCAN+rVV10 is typically 25 to 35% too narrow, by our tests."], "caution": "The crystal's structure or ground state is in some doubt; see the notes after the results.", "structure": {"cell": {"a": 7.551, "c": 6.447}, "sites": [["Cs", "2c", "1/3", "2/3", 0.25], ["Mg", "2a", 0, 0, 0], ["Br", "6h", 0.8379, 0.6758, 0.25]], "relaxed_in": "r²SCAN+rVV10", "starting_structure": "a calculated one from the Materials Project"}, "values": {"gap_slope_with_pressure_meV_per_GPa": 143, "gap_slope_with_log_volume_eV": -2.61, "least_direct_gap_slope_with_log_volume_eV": -2.61, "hydrostatic_bulk_modulus_GPa": 18.2}, "ground_state": {"method": "r²SCAN+rVV10", "program": "dft", "energy_above_hull_meV_per_atom": 0, "band_gap_eV": 4.96, "magnetic_order": "none"}, "notes_on_the_results": {"notes": ["With 2% less and more volume (steps of 0.02 in ln V), and the shape and atoms relaxed, the pressure changes by +0.38 and −0.34 GPa, which is a bulk modulus of 18.2 GPa. Each 1% of volume changes a by 0.36% and c by 0.27%.", "The r²SCAN+rVV10 gap changes by +52 meV when squeezed and by −52 meV when stretched, so dE/d ln V is −2.61 eV and dE/dP is 143.4 meV per GPa.", "The gap stays direct, so the least direct gap has nearly the same slope.", "The remaining notes are on the crystal's structure and ground state.", "Learned potentials relaxed some other structures of this formula and put them higher, and DFT didn't calculate them, so one may still be lower."]}, "run_times": {"this_property": ["r²SCAN+rVV10 relaxation in a fixed cell, 5 runs (10 atoms, 150 k-points): from 7 s (1 step) to 13 s (3 steps) on 16 vCPUs (AMD EPYC), summing to 45 s.", "r²SCAN+rVV10 single point with band energies, 3 runs (10 atoms, 36 k-points, bands at 28 k-points): 10 to 12 s each on 4 vCPUs (AMD EPYC), summing to 33 s.", "Together these used 14 vCPU-minutes."]}}